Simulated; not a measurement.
{"formula": "CaTa4O11", "space_group": "P6_322", "property": "the gap in a hybrid whose exact exchange follows the crystal's screening at every distance", "method": {"name": "a range-separated dielectric-dependent hybrid, starting from the crystal as relaxed in r²SCAN", "program": "dft", "run_in": "DD-RSH-CAM with spin–orbit coupling", "in_general": "DD-RSH-CAM (Chen et al., 2018, Phys. Rev. Materials 2, 073803) has full exact exchange at short range, and at long range a share 1/ε∞, by r²SCAN. Elements beyond Ni bring spin–orbit coupling, except beside some lanthanides. Zero-point motion is omitted. On 37 semiconductors without O or Cu, at measured cells, its mean error was 0.16 eV, and plain HSE06's 0.22. Many oxides' gaps are 0.5 to 1 eV too wide. The DFT code gives the permittivity, the screening and the levels. Our own scripts fit the range, and find the band edges, taking levels between the k-mesh's points from a like hybrid of shorter range.", "caveats": ["Where a band edge is made of d levels whose shell isn't full, DD-RSH-CAM's gap can be far too wide: by 1 to 3 eV in the monoxides from MnO to NiO (Liu et al., 2020, J. Phys.: Condens. Matter 32, 015502). In our tests it is 0.7 eV too wide in TiO₂, whose shell is empty, and in LiCoO₂, whose cobalt has no moment, it is 6.5 eV where HSE06 gives 4.2."]}, "notes": ["The DFT code calculated the crystal as relaxed in r²SCAN, with no atom moved, and made its orbitals self-consistent in the dielectric-dependent hybrid DD-RSH-CAM. Here its share of exact exchange falls from 100% at short range to 21.1% at long range, and the rest is PBE's. The share is half way down when two electrons are 0.35 Å apart.", "Where a band edge is made of d levels whose shell isn't full, DD-RSH-CAM's gap can be far too wide: by 1 to 3 eV in the monoxides from MnO to NiO (Liu et al., 2020, J. Phys.: Condens. Matter 32, 015502). In our tests it is 0.7 eV too wide in TiO₂, whose shell is empty, and in LiCoO₂, whose cobalt has no moment, it is 6.5 eV where HSE06 gives 4.2."], "structure": {"cell": {"a": 6.222, "c": 12.287}, "sites": [["Ca", "2c", "1/3", "2/3", 0.25], ["Ta", "2d", "1/3", "2/3", 0.75], ["Ta", "6g", 0.6414, 0, 0], ["O", "4f", "1/3", "2/3", 0.034], ["O", "6g", 0.2457, 0, 0], ["O", "12i", 0.0545, 0.4343, 0.6557]], "relaxed_in": "r²SCAN", "starting_structure": "a measured one from the Crystallography Open Database"}, "values": {"band_gap_by_DD-RSH-CAM_in_eV": 6.1, "excess_of_the_least_direct_gap_over_the_band_gap_by_DD-RSH-CAM_in_eV": 0.16, "electronic_permittivity_by_r²SCAN": 4.74, "inverse_range_of_the_screening_in_Å⁻¹": 1.35}, "notes_on_the_results": {"notes": ["The share at long range is the inverse of the electronic permittivity, which by perturbation theory in r²SCAN is 4.74, the mean of the principal values 4.65, 4.65 and 4.90.", "The inverse range, μ = 1.35 Å⁻¹, is fitted to the screening, as calculated at 1764 wavevectors in the random-phase approximation on r²SCAN's bands.", "Band gap in DD-RSH-CAM, with spin–orbit coupling: 6.10 eV, indirect, from A to a point near k = (0.33, 0.33, 0.17). The least direct gap is 6.26 eV, at a point near k = (0, 0, 0.25). Without the coupling the band gap is 6.31 eV. Here k is in the reciprocal axes of the conventional cell."]}, "run_times": {"this_calculation": ["r²SCAN DFPT permittivity and Born charges with their ground state (32 atoms, 32 k-points, further k-points of its own for the field's response): 24 s on 16 vCPUs (AMD EPYC).", "RPA@r²SCAN dielectric matrix at one q-point with its ground state (32 atoms, 4 k-points, 1,718 empty bands, 150 eV screening cutoff): 59 s on 16 vCPUs (AMD EPYC).", "DD-RSH-CAM single point (32 atoms, 18 k-points): 55 s on 16 vCPUs (AMD EPYC).", "DD-RSH-CAM's screened stand-in single point with band energies (32 atoms, 18 k-points, bands at 4 k-points): 2.2 min on 16 vCPUs (AMD EPYC).", "DD-RSH-CAM+SOC single point (32 atoms, 18 k-points): 5.1 min on 32 vCPUs (AMD EPYC).", "DD-RSH-CAM's screened stand-in+SOC single point with band energies (32 atoms, 18 k-points, bands at 3 k-points): 9.7 min on 16 vCPUs (AMD EPYC).", "Together these used 6.5 vCPU-hours."]}}